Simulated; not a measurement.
{"formula": "GdNiBC", "space_group": "P4/nmm", "property": "orbital make-up of the electronic states", "method": {"name": "r²SCAN, with Löwdin's projections of the states", "program": "our DFT code", "known_error": "In our tests on 61 crystals, our DFT code and VASP agreed within 0.05 eV on a centre and 1 point on a share nine times in ten, but another choice of orbitals often changes a share by 10 to 60% of itself, and typically moves a centre by 0.1 eV, or by 0.3 for an early metal's d and 0.7 for a metal's p."}, "notes": ["Our DFT code projects the states on free atoms' orbitals, made orthogonal by Löwdin's method, and our own script averages over energy, so counts and shares are approximate.", "A shell's centre is the mean energy of the middle 80% of its filled states, over all its element's atoms, and its marks are the means around their 10% and 90% points. Its count includes its share of the bonds, so a formally empty shell has one too.", "r²SCAN puts Gd's filled 4f states about 3 eV too high, and its empty ones too low.", "Energies are from the Fermi level, and states are counted down to −12 eV, or −17 for Gd 5d, B 2p and C 2p. A shell may have gaps between its marks, so its centre is a mean and needn't be a level. Weight in a distant band can pull a mark far out, and the centre too.", "Densities of states are of both spins, and are converged to about 5%, except beside narrow peaks and in dips. Those at the Fermi level are averaged over about 0.1 eV, so beside a steep edge they take in its tail.", "The rest of the states lies in shells that aren't named, such as most elements' outer s, or in no orbital, as between the atoms. Most metals' empty p shells aren't projected on, so their neighbours' counts and shares take in part of that weight.", "The d shell of Gd is wide enough to take in part of the neighbours' states, so its weight in the filled states and at the Fermi level can be too high.", "These states are calculated without spin–orbit coupling, which would split Gd 4f.", "The remaining notes are on the crystal's structure and ground state.", "r²SCAN can choose the wrong magnetic order in a metal."], "caution": "The crystal's structure or ground state is in some doubt; see the notes after the results.", "structure": {"origin_choice": 2, "cell": {"a": 3.618, "c": 7.527}, "sites": [["Gd", "2c", 0.25, 0.25, 0.3319], ["Ni", "2a", 0.75, 0.25, 0], ["B", "2c", 0.25, 0.25, 0.8588], ["C", "2c", 0.25, 0.25, 0.6602]], "relaxed_in": "r²SCAN", "starting_structure": "a calculated one, made by putting other elements into a structure from the Materials Project or the Crystallography Open Database and relaxing it with the learned potential PET-OMat"}, "values": {"filled_shells": {"Gd 5d": {"electrons_per_atom": 1.9, "centre_eV": null, "lower_mark_eV": null, "upper_mark_eV": -0.9}, "Gd 4f": {"electrons_per_atom": 7.0, "centre_eV": -4.3, "lower_mark_eV": -4.5, "upper_mark_eV": -4.1}, "Ni 3d": {"electrons_per_atom": 8.8, "centre_eV": -2.27, "lower_mark_eV": -4.3, "upper_mark_eV": -1.2}, "B 2p": {"electrons_per_atom": 2.6, "centre_eV": -4.55, "lower_mark_eV": null, "upper_mark_eV": -2.1}, "C 2p": {"electrons_per_atom": 3.2, "centre_eV": -2.77, "lower_mark_eV": -5.9, "upper_mark_eV": -1.0}}, "states_at_the_fermi_level_per_eV_per_atom": 0.19, "mean_states_per_eV_per_atom_in_ranges_from_the_fermi_level": {"−1.5 to 0 eV": 0.64, "−0.3 to 0 eV": 0.15, "0 to 0.3 eV": 0.23, "0 to 1.5 eV": 0.32}, "shares_at_the_fermi_level_percent": {"Ni 3d": 37, "Gd 5d": 28, "B 2p": 14, "C 2p": 11, "Gd 4f": 2, "the rest": 8}, "states_at_the_fermi_level_per_eV_per_atom_of_its_element": {"Gd 5d": 0.21, "Gd 4f": 0.012, "Ni 3d": 0.27, "B 2p": 0.11, "C 2p": 0.085}}, "ground_state": {"method": "r²SCAN", "program": "our DFT code", "energy_above_hull_meV_per_atom": 0, "magnetic_order": "ferromagnetic", "kind_of_order_is_decided_in_this_method": false}, "notes_on_the_results": {"notes": ["Part of Gd 5d lies far down, among the s bands, which pull its lower mark down to −9.9 eV, and can pull its centre too, which comes out at −3.34 eV, so neither is given as a value.", "Part of B 2p lies far down, among the s bands, which pull its lower mark down to −8.9 eV, so that isn't given as a value.", "Within 1.5 eV of the Fermi level the density of states, per eV and atom and averaged over about 0.1 eV, is highest (1.87) at −1.45 eV. It stays above half of that from −2.33 to −1.12 eV, which reaches beyond those 1.5 eV. Within 1.5 eV of the Fermi level it is lowest (0.13) at −0.25 eV.", "The remaining notes are on the crystal's structure and ground state.", "The magnetic order is undecided, since the lowest states are too close to rank with confidence."]}, "run_times": {"this_property": ["Our DFT code, r²SCAN single point with density of states (8 atoms, 500 k-points, 2,916-point k-mesh for the density of states, spin-polarised): 62 s on 16 vCPUs (Intel Xeon)."]}}